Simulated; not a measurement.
{"formula": "Ba3YSe4", "space_group": "Cmmm", "property": "optical response and colour of a metal", "method": {"name": "r²SCAN+rVV10", "program": "dft", "known_error": "In our tests on 21 metals, its reflectance near 633 nm missed the measured one by 4 percentage points in the median, but by 19 to 28 in copper, TiN and AuAl₂, and in an earlier test by 38 in VN."}, "notes": ["The spectrum is that of independent particles, without local fields or spin–orbit coupling. The free electrons' damping isn't calculated, but taken as 0.1 eV. The transitions between bands are smeared by 0.1 eV, and their lifetimes, which would smooth peaks and dips, are left out.", "A reflectance is a flat surface's at normal incidence, and the colour is that of its mirror reflection in daylight. They and ε are means over polarisations. The film is free-standing and has that mean ε, and the sunlight is AM1.5G. The sphere is far smaller than the wavelength, and a value for a range is a mean over photon energy.", "The lowest plasmon is taken as the first energy at which ε₁ rises through zero with an ε₂ under 2, or under 5 if that zero is sharp. The strongest peak of energy loss can lie far higher."], "values": {"unscreened_plasma_energy_of_free_electrons_eV": 3.07, "least_unscreened_plasma_energy_over_polarisations_eV": 2.93, "polarisation_of_plasmon_and_onset": "none, as they are those of the mean ε", "lowest_plasmon_eV": 1.34, "interband_onset_eV": 0.62, "width_of_clear_window_above_plasmon_eV": 1.79, "reflectance_percent": {"450 nm": 16, "550 nm": 11, "633 nm": 8, "650 nm": 7}, "permittivity_at_633_nm": {"ε1": 3.1, "ε2": 0.27}, "interband_ε2": {"0.5 eV": 0.15, "0.75 eV": 1.8, "1 eV": 0.67, "1.25 eV": 0.4, "1.5 eV": 0.39, "2 eV": 0.13, "3 eV": 0.49, "5 eV": 5.1}, "colour_CIELAB": {"L*": 40, "a*": -2, "b*": -13, "C*": 13}, "sunlight_absorbed_by_an_opaque_piece_percent": 72, "daylight_through_a_10_nm_film_percent": 95, "width_of_hyperbolic_range_eV": 0.0, "absorption_of_a_small_sphere_in_water_um2_per_um3": {"400 to 700 nm": 1.1, "700 to 1350 nm": 21}, "mean_interband_ε2_from_800_to_2500_nm": 0.74}, "structure": {"cell": {"a": 9.08, "b": 12.712, "c": 4.453}, "sites": [["Ba", "2a", 0, 0, 0], ["Ba", "4f", 0.25, 0.25, 0.5], ["Y", "2b", 0.5, 0, 0], ["Se", "4h", 0.2783, 0, 0.5], ["Se", "4i", 0, 0.2678, 0]], "relaxed_in": "r²SCAN+rVV10", "starting_structure": "a guess, made by putting other elements into a known structure and scaling its cell"}, "ground_state": {"method": "r²SCAN+rVV10", "program": "dft", "energy_above_hull_meV_per_atom": 47, "magnetic_order": "none"}, "notes_on_the_results": {"notes": ["The free electrons' plasma energy is 3.07 eV (3.1 along a, 2.9 along b and 3.2 along c). With the transitions between bands, the lowest plasmon lies at 1.34 eV, where the mean ε₁ rises through zero and ε₂, with the free electrons' part, is 0.76. By axis, the lowest plasmons are: 1.34 eV along a, 1.33 eV along b and 1.34 eV along c.", "Up to 8 eV, the mean ε₂ of the transitions between bands has local peaks of 1.8 at 0.8 eV, 7.1 at 6.1 eV and 7.2 at 6.9 eV. It first reaches 1 at 0.62 eV. It stays under 1 from the plasmon up to 3.13 eV, which is a clear window of 1.79 eV.", "Between 0.5 and 5 eV, a small sphere of it in water absorbs with its most prominent peak at 1.06 eV, where its cross-section for each volume is 82 μm² per μm³ and ε is −3.4 + 1.1i for the polarisation that absorbs most. The sphere's plasmon needs ε₁ near −3.5 and a small ε₂.", "From 7.22 eV to 7.40 eV, ε₁ is negative for one polarisation and positive for another. But to count as hyperbolic it has to be larger in size than ε₂ in both, and no such range is 0.05 eV wide. Within that stretch it comes nearest at 7.28 eV, where ε is −0.33 + 6.9i along a, 0.19 + 6.4i along b and 0.06 + 6.7i along c."]}, "run_times": {"this_property": ["r²SCAN+rVV10 single point with independent-particle optics (8 atoms, 240 k-points, 120-point k-mesh for the optics, 143 bands, k·p interpolation between the k-points): 62 s on 4 vCPUs (AMD EPYC)."]}}